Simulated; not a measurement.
{"formula": "In6Ga", "space_group": "C2/m", "property": "Bader charges", "method": {"name": "r²SCAN, with Bader's analysis of the density", "program": "our DFT code", "known_error": "In our tests on over 100 crystals, our DFT code's and VASP's mean charges of an element differed by 0.01 e in the median, and by about 0.3 e at most, in perchlorates, where our DFT code's match a calculation with all the electrons."}, "notes": ["A Bader charge is not an oxidation state: in a salt it's usually smaller, and in an alloy it also counts how the atoms share the space.", "Our own script averages the atoms' charges, and gives any maximum of the density on a bond between two like atoms of a non-metal or metalloid to those atoms.", "Electrons between the atoms, as in an electride, count as an atom's unless the density has a maximum there."], "caution": "The crystal's structure or ground state is in some doubt; see the notes after the results.", "structure": {"cell": {"a": 10.078, "b": 5.559, "c": 8.967, "beta": 134.44}, "sites": [["In", "4i", 0.1386, 0, 0.4049], ["In", "4i", 0.2901, 0, 0.8459], ["In", "4i", 0.4125, 0, 0.2742], ["Ga", "2a", 0, 0, 0]], "relaxed_in": "r²SCAN", "starting_structure": "a calculated one from the Alexandria database"}, "values": {"mean_charges_e": {"In": 0.03, "Ga": -0.18}, "mean_basin_volumes_Å3": {"In": 26.2, "Ga": 22.4}}, "ground_state": {"method": "r²SCAN", "program": "our DFT code", "energy_above_hull_meV_per_atom": 43, "magnetic_order": "none"}, "notes_on_the_results": {"notes": ["The remaining notes are on the crystal's structure and ground state.", "The crystal's relaxation moved far from the starting structure."]}, "run_times": {"this_property": ["Our DFT code, r²SCAN single point with Bader charges (7 atoms, 480 k-points): 28 s on 4 vCPUs (AMD EPYC)."]}}